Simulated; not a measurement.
{"formula": "Cu2InF6", "space_group": "Pnnm", "property": "magnetic ground state among collinear orders", "method": {"name": "r²SCAN+U (U = 3 eV on Cu)", "program": "dft", "known_error": "It can choose the wrong order, or give one to a crystal that really has none, and on three antiferromagnets of divalent Cu in our tests, r²SCAN with a U made the strongest coupling 1.3 to 1.9 times the measured one. Its competing phases and elements may have used one too. Put on one zero, their energies agreed within 0.13 meV per atom in nine of ten, but about one magnetic run in fifty ended in another state."}, "notes": ["The moments are spins alone, and a site's is that within a sphere whose radius is about 0.4 of its atom's shortest bond.", "A label such as F1 counts that element's sites, in the structure's order.", "In our tests on five chlorides and bromides, the gap in r²SCAN with a U was up to 1.5 eV too narrow. We have tested no fluoride, whose gap may be several eV too narrow."], "caution": "Some of these results are doubtful; see the notes after them.", "values": {"magnetic_order": "ferromagnetic", "kind_of_order_is_decided_in_this_method": true, "net_moment_μB_per_formula_unit": 1.0, "magnetisation_T": 0.095, "site_moments_μB": {"Cu": 0.43, "F1": 0.04}, "list_of_orders": [{"order": "parallel spins", "energy_meV_per_magnetic_atom": 0}, {"order": "spins opposed in none of the Cu–Cu pairs at 3.25 Å, half at 3.93 Å and half at 5.77 Å", "energy_meV_per_magnetic_atom": 1.3}, {"order": "spins opposed in none of the Cu–Cu pairs at 3.25 Å, half at 3.93 Å and all at 5.77 Å", "energy_meV_per_magnetic_atom": 1.3}, {"order": "spins opposed in none of the Cu–Cu pairs at 3.25 Å, all at 3.93 Å and none at 5.77 Å", "energy_meV_per_magnetic_atom": 2.8}, {"order": "spins opposed in all of the Cu–Cu pairs at 3.25 Å, half at 3.93 Å and all at 5.77 Å", "energy_meV_per_magnetic_atom": 39}]}, "structure": {"cell": {"a": 4.756, "b": 5.769, "c": 8.92}, "sites": [["Cu", "4e", 0, 0, 0.1824], ["In", "2c", 0, 0.5, 0], ["F", "4g", 0.1815, 0.1665, 0], ["F", "8h", 0.2496, 0.1454, 0.334]], "relaxed_in": "r²SCAN+U (U = 3 eV on Cu)", "starting_structure": "a calculated one from the Alexandria database"}, "ground_state": {"method": "r²SCAN+U", "program": "dft", "energy_above_hull_meV_per_atom": 95}, "notes_on_the_results": {"notes": ["By their coarse meshes of k-points, the list's energies can be several meV off.", "The lowest calculated mixture of competing phases rests on the fitted energy of Cu, with which that metal's compounds are usually off by 0.1 eV for each of its atoms, and seldom by over 0.3. Alloys and other metal-rich compounds of Cu are left out in r²SCAN+U, and one of them might lower the mixture.", "This is the lowest state found from 16 collinear starts. The list's distances and energies, per Cu, are from rougher runs with fewer k-points, on the structure relaxed from parallel spins. With the full k-points, and relaxed only where that promised a gain, the best other state lies 1.3 meV per Cu higher. The list leaves out further states, from +26 up.", "The electrons with a U may settle in several states, and this is the lowest that a search found in this cell."]}}